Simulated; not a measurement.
{"formula": "LiAuF6", "space_group": "R-3", "property": "dielectric response", "method": {"name": "r²SCAN perturbation theory, at 0 K", "program": "dft", "known_error": "In our tests against measurements, in r²SCAN, electronic permittivities under 5, in transition metals' compounds, were typically 10% off (4 crystals), and static ones under 20 were 4% off (85, mostly measured at room temperature)."}, "notes": ["The indices and the reflectance, at normal incidence, hold well below the gap and above the vibrations, and the polarisability is by Clausius and Mossotti's relation. A single permittivity is a mean over directions, and the single index and the reflectance follow from the mean electronic permittivity. The principal indices are listed lowest first, and the birefringence is their spread.", "Tensors have x along a and y in the plane of a and b, and a Born tensor is that of the atom at its site's listed position, with a row for each direction of the field.", "The listed frequencies are harmonic, at Γ and transverse, with each degenerate set given once. Stability away from Γ wasn't calculated.", "The values leave out spin–orbit coupling.", "The remaining notes are on the crystal's structure and ground state.", "In our tests on compounds of Rh, Ir, Pd, Pt or Au with oxygen or a halogen, the gap in r²SCAN was typically 30 to 50% narrower than HSE06's, which may itself be too wide."], "values": {"static_permittivity": 5.25, "electronic_permittivity": 2.77, "ionic_permittivity": 2.48, "refractive_index": 1.66, "principal_refractive_indices": [1.657, 1.657, 1.677], "birefringence": 0.019, "reflectance_below_the_gap": 0.062, "electronic_polarisability_Å3_per_formula_unit": 8.58, "static_permittivity_tensor": [[4.95, 0, 0], [0, 4.95, 0], [0, 0, 5.84]], "electronic_permittivity_tensor": [[2.75, 0, 0], [0, 2.75, 0], [0, 0, 2.81]], "born_charges_e": [{"site": "Li", "mean": 1.38, "tensor": [[1.3, -0.4, 0], [0.4, 1.3, 0], [0, 0, 1.55]]}, {"site": "Au", "mean": 3.04, "tensor": [[3.11, 0.07, 0], [-0.07, 3.11, 0], [0, 0, 2.9]]}, {"site": "F", "mean": -0.74, "tensor": [[-0.69, -0.28, 0.4], [-0.39, -0.77, 0.44], [0.41, 0.37, -0.74]]}], "infrared_active_frequencies_cm-1": [224, 241, 264, 270, 306, 320, 620, 627], "permittivity_that_each_adds": [0.13, 0.39, 0.35, 0.01, 0.5, 0.76, 0.22, 0.1], "other_optical_frequencies_cm-1": [126, 159, 233, 238, 593, 602], "highest_polar_longitudinal_frequency_cm-1": 669}, "structure": {"cell": {"a": 4.961, "c": 13.644}, "sites": [["Li", "3a", 0, 0, 0], ["Au", "3b", 0, 0, 0.5], ["F", "18f", 0.0125, 0.3615, 0.248]], "relaxed_in": "r²SCAN", "starting_structure": "a calculated one from the Materials Project"}, "ground_state": {"method": "r²SCAN", "program": "dft", "energy_above_hull_meV_per_atom": 0, "magnetic_order": "none"}, "notes_on_the_results": {"notes": ["Of the 2.48 that the ions add to the mean permittivity, 0.76 comes from the vibration at 320 cm⁻¹ (kinetic energy 49% Li and 46% F), 0.50 from that at 306 cm⁻¹ (59% Li and 40% F) and 0.39 from that at 241 cm⁻¹ (62% F and 37% Li). The lowest vibration that adds 0.1 or more is at 224 cm⁻¹ (93% F), and adds 0.13. The polar vibrations' mean frequency, weighted by what each adds and taken over inverse squares, is 296 cm⁻¹.", "The lowest optical vibration's kinetic energy is 100% F, and the highest one's 81% F and 18% Au.", "The structure's symmetry forbids piezoelectricity."]}, "run_times": {"this_property": ["r²SCAN DFPT Γ-point phonons, permittivity and Born charges with their ground state (8 atoms, 196 k-points, further k-points of its own for the field's response): 15 s on 16 vCPUs (Intel Xeon)."]}}